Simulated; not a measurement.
{"step": "Al(N(CH3)2)3* → Al(N(CH3)2)2* + N(CH3)2*", "face": "IrAl(110)", "about": "Part of a network of reactions for the thermal atomic layer deposition of IrAl on itself. The slab was cut from the crystal at rev-vdW-DF2's lattice (a = 3.006 Å), and is 6.5 Å thick, with its lowest 50% of atoms held and Al and Ir outermost. In rev-vdW-DF2 it had the lowest surface energy, by only 1 to 3%, of 8 endings of 5 low-index faces that aren't polar, each in its smallest cell, at chemical potentials midway between those of the film's equilibria with its two neighbouring solids. In rev-vdW-DF2's tests of this slab with Cl, CO and an adatom, a finer k-mesh than the energies' moved an energy of adsorption by up to 0.04 eV (2.2%), a wider cell (where the site was the same) by 0.02 eV (1.0%), and more held layers by 0.08 eV (4.1%), where the percentages are of those energies' mean size.", "method": "Plane-wave PAW DFT in our DFT code. rev-vdW-DF2 made the structures and vibrations, from starts that learned potentials proposed, and r²SCAN+rVV10, optB88-vdW and RPBE are single points on those structures. optB88-vdW is close kin to rev-vdW-DF2, so their agreement shows little, and RPBE has no dispersion, so it binds large fragments too weakly. A star marks what is adsorbed. Each fragment is alone in its cell on a clean face, where a film that grows is crowded and rough. Energies are electronic, with no zero-point energy unless they say so. The slab is Al56Ir56, with its lowest 56 atoms held, in a cell of 1.79 nm² by 25 Å, with a dipole correction. Its k-mesh is 2×2 shifted for structures and 2×2 shifted for energies, which are extrapolated from a Gaussian smearing of 0.2 eV. Each energy had a search for lower electronic states. rev-vdW-DF2's also tested for a magnet, and the other methods have spin only where it found one. Wavenumbers are with the slab held still, so by the reduced mass the stretch of a bond to one of its atoms is too low, by up to about half where that atom is much the lighter. Reactants and products are each at their lowest found, and apart, from runs that aren't among those timed here. For a metal complex that any cycle doses, a whole silane, H2, O2, O3 and N2O, that is only among the forms in which it lands from the gas. Free molecules and solids were relaxed in rev-vdW-DF2 too, in cells and meshes of their own, and each method has one cutoff for them and the slab. Atoms count as bonded within 1.22 times the sum of their covalent radii plus 0.1 Å, and hollows of different stacking aren't told apart.", "search": "The learned potential PET-MAD began 18 scans and 40 guesses with the bonds half made, and refined the lowest, which it also tried at 24 other places. Another learned potential climbed from 32 copies of the lowest tops. DFT tried 2 of the lowest paths, and a lower one may exist. Moves between sites and conformers are taken to be faster than the step. One calculator jumped between all these structures, which is the likely cause of any warning on its trajectory's energy.", "known_errors": ["Against 15 barriers of small molecules on Ru, Rh, Ir and NiAl, derived from measurements (three are those of functionals that match molecular beams, one of them RPBE), the mean absolute error was 0.41 eV (46% of the mean size) in rev-vdW-DF2, 0.50 (55%) in r²SCAN+rVV10, 0.35 (39%) in optB88-vdW and 0.16 (18%) in RPBE. On average rev-vdW-DF2 put the 7 from the gas 0.56 eV (77%) too low, the 5 splittings on the surface 0.29 eV (31%) too low and the 3 recombinations 0.28 eV (22%) too high. In rev-vdW-DF2, 29 differences between them of over 0.2 eV (0.87 on average) were 58% off, and 86% had the right sign. So rev-vdW-DF2 missed our pass mark (0.2 eV and 25%, with differences under 50% off and 85% right in sign). RPBE met it. Trends between faces are barely tested. No measured case had a halogen, a precursor or a large ligand, or was on Mo or a silicide.", "In all 26 whole reactions that were checked against tabulated enthalpies (of metal halides, carbonyls and RuO₄), all four methods put the way from the gaseous precursor to the film too far uphill, by a mean 1.6 to 1.9 eV a molecule (47% to 57% of the mean size). Their spread doesn't show this error, and how it's shared among the steps is unknown.", "A random 162 steps were searched again on PET-MAD alone, about three times as hard and from another seed. In rev-vdW-DF2 its top was over 0.1 eV lower (about 14% of a typical barrier) in 24, and that much higher in 11. Only 10 of the lower ones were converged saddles that lead to the products, and those were at most 0.5 eV lower.", "As a test of the program alone, VASP made r²SCAN+rVV10 single points on the same structures for 1099 steps of smaller fragments without spin. Its barriers differed from our DFT code's by a mean 0.004 eV (0.6% of their mean size), and by at most 0.03."], "outcome": "The top is a saddle that was converged on DFT's forces, with a negative curvature along its mode. DFT relaxations from its two sides gave the structures before and after it. Those could stop at 0.05 eV/Å, so either may be a shelf and no true minimum.", "top_above_the_reactants_eV": {"rev-vdW-DF2": 0.78, "r²SCAN+rVV10": 0.6, "optB88-vdW": 0.97, "RPBE": 0.95, "range": "0.37 eV, 45% of their mean size (0.37 eV without RPBE)"}, "top_above_the_free_molecule_eV": {"rev-vdW-DF2": -2.18, "r²SCAN+rVV10": -2.58, "optB88-vdW": -2.17, "RPBE": -0.15, "range": "2.43 eV, 137% of their mean size (0.41 eV without RPBE)", "signs": "agree"}, "reaction_energy_eV": {"rev-vdW-DF2": -0.18, "r²SCAN+rVV10": -0.28, "optB88-vdW": -0.03, "RPBE": -0.06, "range": "0.25 eV, 182% of their mean size (0.25 eV without RPBE)", "signs": "too near zero to tell"}, "rates": {"about": "By transition-state theory, at kT/h over the highest in free energy of the top and the two sides, with no tunnelling, diffusion or count of equivalent paths. Where two fragments meet, a constant is per site, and is to be multiplied by both coverages. The adsorbate's atoms vibrate harmonically on a rigid slab, with imaginary modes and those under 50 cm⁻¹ raised to that, which understates the entropy of what is loosely bound.", "°C": [200, 300, 400], "forward": {"rev-vdW-DF2_zero_point_change_to_the_top_eV": 0.01, "rev-vdW-DF2_prefactor_over_the_top_at_300_°C_per_s": "1.5e+12", "log10_rate_constant_per_s": {"rev-vdW-DF2": [3.8, 5.2, 6.3], "r²SCAN+rVV10": [5.7, 6.9, 7.6], "optB88-vdW": [1.8, 3.6, 4.9], "RPBE": [1.9, 3.7, 5.0], "range": [3.9, 3.3, 2.7], "range_without_RPBE": [3.9, 3.3, 2.7]}}, "backward": {"rev-vdW-DF2_zero_point_change_to_the_top_eV": -0.01, "rev-vdW-DF2_prefactor_over_the_top_at_300_°C_per_s": "7.5e+12", "log10_rate_constant_per_s": {"rev-vdW-DF2": [2.7, 4.5, 5.7], "r²SCAN+rVV10": [3.7, 5.3, 6.4], "optB88-vdW": [2.3, 4.1, 5.4], "RPBE": [2.2, 4.1, 5.4], "range": [1.5, 1.2, 1.0], "range_without_RPBE": [1.4, 1.2, 1.0]}}, "from_the_gas": {"about": "Of an ideal gas that is trapped at every collision, and then either leaves or takes this step, on 15 sites a nm².", "collisions_per_site_and_s_at_10_Pa": [6400.0, 5800.0, 5400.0], "log10_chance_per_collision": {"rev-vdW-DF2": [0.0, 0.0, 0.0], "r²SCAN+rVV10": [0.0, 0.0, 0.0], "optB88-vdW": [0.0, 0.0, 0.0], "RPBE": [-6.3, -6.4, -6.5], "range": [6.3, 6.4, 6.5], "range_without_RPBE": [0.0, 0.0, 0.0]}}}, "in_rev-vdW-DF2": {"apart": {"Al(N(CH3)2)3*": "Al to 2 Al and 1 Ir; N to 1 Al (×2)", "Al(N(CH3)2)2*": "Al to 2 Al and 2 Ir; N to 1 Al (×2)", "N(CH3)2*": "N to 1 Al and 1 Ir"}, "along_the_path": {"before": {"eV_against_the_top_on_the_structures_mesh": -0.47, "parting_Al1–N15_Å": 1.98, "bonded": "Al to 1 Al and 2 Ir; N to 1 Ir; N to 1 Al"}, "top": {"eV_against_the_top_on_the_structures_mesh": 0.0, "parting_Al1–N15_Å": 2.47, "bonded": "Al to 1 Al and 2 Ir; N to 1 Ir; N to 1 Al"}, "after": {"eV_against_the_top_on_the_structures_mesh": -0.32, "parting_Al1–N15_Å": 3.43, "bonded": "Al to 2 Al and 2 Ir; N to 1 Ir; N to 1 Al and 1 Ir"}}, "at_the_top": {"bonds_to_the_slab_Å": {"Al1–Ir(s)": [2.45, 2.96], "Al1–Al(s)": [2.76], "N6–Ir(s)": [2.26], "N15–Al(s)": [2.07]}, "own_bonds_Å": {"Al1–N6": 1.95, "C2–N6": 1.48, "N6–C7": 1.48, "Al1–N15": 2.47, "C11–N15": 1.48, "N15–C16": 1.49, "Al1–N24": 1.81, "C20–N24": 1.45, "N24–C25": 1.45}, "bader_charge_e": 0.19, "bader_charges_e": {"Al1": 2.25, "C2": 0.31, "N6": -1.22, "C7": 0.29, "C11": 0.29, "N15": -1.28, "C16": 0.29, "C20": 0.36, "N24": -1.39, "C25": 0.34}, "work_function_eV": {"clean": 5.18, "with_it": 4.43}, "d_band_centre_of_the_bonded_atoms_when_clean_eV": -1.7, "largest_move_of_a_slab_atom_Å": 0.2, "wavenumbers_cm-1": "173i 58 63 79 93 110 122 136 190 191 201 208 224 229 240 246 262 275 302 306 320 338 348 369 375 400 473 478 532 624 863 899 968 997 998 1051 1059 1063 1077 1082 1103 1108 1119 1126 1154 1174 1193 1247 1370 1380 1387 1390 1398 1403 1409 1412 1416 1422 1424 1429 1433 1437 1444 1447 1449 1466 2831 2836 2847 2867 2879 2879 2887 2895 2919 2941 2944 2954 2956 2968 2978 2980 3001 3027", "structure_Å": "Al1 0.00 0.00 2.06; C2 2.06 2.07 2.86; H3 1.38 2.85 2.49; H4 1.94 1.99 3.96; H5 3.10 2.39 2.65; N6 1.78 0.77 2.21; C7 2.71 -0.20 2.83; H8 2.54 -1.22 2.45; H9 2.58 -0.22 3.92; H10 3.76 0.06 2.61; C11 -1.22 3.14 2.71; H12 -0.76 2.86 3.68; H13 -2.13 3.72 2.92; H14 -0.52 3.79 2.16; N15 -1.53 1.93 1.93; C16 -2.61 1.23 2.68; H17 -3.54 1.82 2.66; H18 -2.30 1.07 3.73; H19 -2.83 0.24 2.26; C20 -0.06 -0.29 4.94; H21 0.65 0.55 4.87; H22 -0.93 0.08 5.54; H23 0.42 -1.09 5.54; N24 -0.46 -0.76 3.64; C25 -1.45 -1.82 3.74; H26 -2.36 -1.48 4.29; H27 -1.77 -2.16 2.74; H28 -1.05 -2.69 4.29; Al(s) -0.65 1.77 0.06; Ir(s) -0.55 -0.86 -0.16; Ir(s) 1.88 0.91 -0.04"}}, "notes": ["Whatever has over nine atoms other than H is in a wider cell than the rest. Each energy is taken against its own cell's clean slab."], "run_times": ["a search for a fragment's poses with the learned potential PET-MAD (140 atoms): 1,999 s on 16 vCPUs (AMD EPYC).", "a search for a step's saddles with the learned potential PET-MAD (140 atoms): 762 s on 16 vCPUs (AMD EPYC).", "rev-vdW-DF2 search for a saddle and its ends in our DFT code, with the learned potential PET-MAD choosing the steps (140 atoms): 866 s on 16 vCPUs (Intel Xeon).", "rev-vdW-DF2 relaxation of a slab in our DFT code (112 atoms): 81 s on 16 vCPUs (AMD EPYC).", "rev-vdW-DF2 single point on a slab in our DFT code, with a search for lower electronic states, 3 runs (112 to 140 atoms): 57 to 543 s each on 16 vCPUs (AMD EPYC).", "r²SCAN+rVV10 single point on a slab in our DFT code, with a search for lower electronic states, 2 runs (112 to 140 atoms): 188 to 245 s each on 16 vCPUs (AMD EPYC).", "optB88-vdW single point on a slab in our DFT code, with a search for lower electronic states, 2 runs (112 to 140 atoms): 56 to 75 s each on 16 vCPUs (AMD EPYC).", "RPBE single point on a slab in our DFT code, with a search for lower electronic states, 2 runs (112 to 140 atoms): 50 to 76 s each on 16 vCPUs (AMD EPYC).", "searches for saddles and their ends with a learned potential, and not DFT (140 atoms): 20 s on one shared H100.", "rev-vdW-DF2 force constants of an adsorbate by finite differences in our DFT code, 5 runs (140 atoms): 799 to 1,787 s each on 16 vCPUs (AMD EPYC, Intel Xeon)."]}